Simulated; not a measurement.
{"series": "Permittivity and gap: perovskite SrMO₃ with 1 La for Sr and 1 Li for Sr in 8 formula units, in the lowest arrangement found, stress-free", "what_changes": "M", "about": "These values are gathered from the members' own records, and the series may have further members that aren't given here. A pair of members is compared in the methods that have both. The methods disagree on it if two put it in opposite orders, each by more than any stated margin, and it's otherwise too close to tell if one is within that margin. Signs are counted likewise. A percentage is null where the mean size is within the margin. Agreement between methods doesn't show that they're right.", "quantities": [{"quantity": "1000 over the mean static permittivity", "methods_and_checks": [{"for": ["Hf", "Zr"], "about": "DFT in VASP at 0 K, in small ordered cells, from structures that the learned potential PET-MAD proposed. Each functional has its own relaxations. A ferroelectric cell's permittivity is that of one frozen domain. So a dopant or strain that makes it more polar can lower it here, and yet raise it at room temperature, by bringing the Curie point nearer. No such permittivity has a check against measurements. Of the checks against measurements that bear on such cells, r²SCAN+rVV10 passed 2 and missed 1, as the members' records say. It missed the check of changes with doping and alloying. A doped cell is one arrangement in one shape of cell, either of which can decide the sign of a change."}, {"for": ["Ti"], "about": "DFT in VASP at 0 K, in small ordered cells, from structures that the learned potential PET-MAD proposed. Each functional has its own relaxations. A ferroelectric cell's permittivity is that of one frozen domain. So a dopant or strain that makes it more polar can lower it here, and yet raise it at room temperature, by bringing the Curie point nearer. No such permittivity has a check against measurements. Of the checks against measurements that bear on such cells, r²SCAN+rVV10 passed 2 and missed 3, as the members' records say. It missed the check of changes with doping and alloying. A doped cell is one arrangement in one shape of cell, either of which can decide the sign of a change. Undoped SrTiO₃ is slightly ferroelectric here in r²SCAN+rVV10 and PBEsol, but not in the LDA, so a change that undoes this can raise its permittivity. The real crystal isn't polar even when cold, because of its ions' quantum motion, which is left out here."}], "members": [{"member": "Hf", "note": "By formal charges, its ions' shifts give a polarisation in µC/cm² of 10.7 in r²SCAN+rVV10, 11.7 in PBEsol and 12 in the LDA.", "r²SCAN+rVV10": 36.2, "PBEsol": 33.3, "LDA": 36.5}, {"member": "Ti", "note": "By formal charges, its ions' shifts give a polarisation in µC/cm² of 22.7 in r²SCAN+rVV10, 23.8 in PBEsol and 21 in the LDA. Its own record lists a doubt.", "r²SCAN+rVV10": 10.7, "PBEsol": 9.9, "LDA": 11.3}, {"member": "Zr", "note": "By formal charges, its ions' shifts give a polarisation in µC/cm² of 12.3 in r²SCAN+rVV10, 13.2 in PBEsol and 13.4 in the LDA. Its own record lists a doubt.", "r²SCAN+rVV10": 30.5, "PBEsol": 27.8, "LDA": 32.1}], "agreement": {"margin": 0.5, "all methods": {"on_each_member's_sign": {"agree": 3, "disagree": 0}, "on_each_pair's_order": {"agree": 3, "disagree": 0}}, "PBEsol against r²SCAN+rVV10": {"on_each_member's_sign": {"agree": 3, "disagree": 0}, "on_each_pair's_order": {"agree": 3, "disagree": 0}, "mean_difference": -2.13, "mean_absolute_difference_as_percent_of_the_mean_size": 8.3, "mean_absolute_difference_in_changes_between_members_as_percent_of_their_mean_size": 8.2}, "LDA against r²SCAN+rVV10": {"on_each_member's_sign": {"agree": 3, "disagree": 0}, "on_each_pair's_order": {"agree": 3, "disagree": 0}, "mean_difference": 0.833, "mean_absolute_difference_as_percent_of_the_mean_size": 3.2, "mean_absolute_difference_in_changes_between_members_as_percent_of_their_mean_size": 5.1}}}, {"quantity": "the permittivity between fields of ±1 MV/cm along the most polarisable axis", "methods_and_checks": [{"for": ["Hf", "Zr"], "about": "DFT in VASP at 0 K, in small ordered cells, from structures that the learned potential PET-MAD proposed. Each functional has its own relaxations. For such cells it has no check against measurements. A doped cell is one arrangement in one shape of cell, either of which can decide the sign of a change."}, {"for": ["Ti"], "about": "DFT in VASP at 0 K, in small ordered cells, from structures that the learned potential PET-MAD proposed. Each functional has its own relaxations. Of the checks against measurements that bear on such cells, r²SCAN+rVV10 passed none and missed 1, as the members' records say. A doped cell is one arrangement in one shape of cell, either of which can decide the sign of a change."}], "members": [{"member": "Hf", "r²SCAN+rVV10": 31.6, "PBEsol": 35.1, "LDA": 31.4}, {"member": "Ti", "note": "Its own record lists a doubt.", "r²SCAN+rVV10": 124.0, "PBEsol": 137.0, "LDA": 114.0}, {"member": "Zr", "note": "Its own record lists a doubt.", "r²SCAN+rVV10": 36.9, "PBEsol": 42.0, "LDA": 35.1}], "agreement": {"margin": 3.4, "all methods": {"on_each_member's_sign": {"agree": 3, "disagree": 0}, "on_each_pair's_order": {"agree": 3, "disagree": 0}}, "PBEsol against r²SCAN+rVV10": {"on_each_member's_sign": {"agree": 3, "disagree": 0}, "on_each_pair's_order": {"agree": 3, "disagree": 0}, "mean_difference": 7.2, "mean_absolute_difference_as_percent_of_the_mean_size": 11.2, "mean_absolute_difference_in_changes_between_members_as_percent_of_their_mean_size": 10.3}, "LDA against r²SCAN+rVV10": {"on_each_member's_sign": {"agree": 3, "disagree": 0}, "on_each_pair's_order": {"agree": 3, "disagree": 0}, "mean_difference": -4.0, "mean_absolute_difference_as_percent_of_the_mean_size": 6.2, "mean_absolute_difference_in_changes_between_members_as_percent_of_their_mean_size": 10.6}}}, {"quantity": "the gap, in eV", "methods_and_checks": ["DFT in VASP at 0 K, in small ordered cells, from structures that the learned potential PET-MAD proposed. Each functional has its own relaxations, but for the hybrids and any G₀W₀, which are on the r²SCAN+rVV10 structures. Of the checks against measurements that bear on such cells, HSE06 passed 1 and missed none, as the members' records say. A doped cell is one arrangement in one shape of cell, either of which can decide the sign of a change."], "members": [{"member": "Hf", "r²SCAN+rVV10": 4.84, "PBEsol": 4.28, "LDA": 4.28, "HSE06": 5.94, "dielectric-dependent hybrid": 6.45}, {"member": "Ti", "note": "Its own record lists a doubt.", "r²SCAN+rVV10": 2.58, "PBEsol": 2.2, "LDA": 2.17, "HSE06": 3.73, "dielectric-dependent hybrid": 3.71}, {"member": "Zr", "note": "Its own record lists a doubt.", "r²SCAN+rVV10": 4.38, "PBEsol": 3.85, "LDA": 3.89, "HSE06": 5.46, "dielectric-dependent hybrid": 5.87}], "agreement": {"margin": 0.02, "all methods": {"on_each_member's_sign": {"agree": 3, "disagree": 0}, "on_each_pair's_order": {"agree": 3, "disagree": 0}}, "PBEsol against r²SCAN+rVV10": {"on_each_member's_sign": {"agree": 3, "disagree": 0}, "on_each_pair's_order": {"agree": 3, "disagree": 0}, "mean_difference": -0.49, "mean_absolute_difference_as_percent_of_the_mean_size": 12.5, "mean_absolute_difference_in_changes_between_members_as_percent_of_their_mean_size": 8.0}, "LDA against r²SCAN+rVV10": {"on_each_member's_sign": {"agree": 3, "disagree": 0}, "on_each_pair's_order": {"agree": 3, "disagree": 0}, "mean_difference": -0.487, "mean_absolute_difference_as_percent_of_the_mean_size": 12.4, "mean_absolute_difference_in_changes_between_members_as_percent_of_their_mean_size": 6.6}, "HSE06 against r²SCAN+rVV10": {"on_each_member's_sign": {"agree": 3, "disagree": 0}, "on_each_pair's_order": {"agree": 3, "disagree": 0}, "mean_difference": 1.11, "mean_absolute_difference_as_percent_of_the_mean_size": 28.2, "mean_absolute_difference_in_changes_between_members_as_percent_of_their_mean_size": 3.1}, "dielectric-dependent hybrid against r²SCAN+rVV10": {"on_each_member's_sign": {"agree": 3, "disagree": 0}, "on_each_pair's_order": {"agree": 3, "disagree": 0}, "mean_difference": 1.41, "mean_absolute_difference_as_percent_of_the_mean_size": 35.8, "mean_absolute_difference_in_changes_between_members_as_percent_of_their_mean_size": 21.2}}}]}